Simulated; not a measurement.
{"formula": "Na3Pu2TaN6", "space_group": "C2/m", "property": "relaxed structure and formation energy", "method": {"name": "r²SCAN", "program": "dft", "known_error": "On compounds of Pa to Cm in our tests, with or without rVV10, it missed over 50 measured formation enthalpies by 0.07 to 0.08 eV per atom and 147 volumes by 2.2% on average."}, "notes": ["A learned potential took the relaxation's first steps, and DFT finished it. No distortion of lower symmetry was looked for, except any that an order of spins or orbitals brings, so the crystal may be unstable against one.", "The values with spin–orbit coupling rest on a further run, with no atom moved and the spins started along c. All the others leave it out. With Pa to Cm we haven't tested the coupling's effect on the formation energy against measurement, and it can differ much between functionals and between programs.", "The hull is built from a list of measured and predicted phases of these elements, in the same method. Most of those were relaxed by a learned potential and then loosely by DFT, which in a few left the potential's cell as it was.", "In our tests the cohesive energies of 22 transition metals missed by 0.4 eV per atom on average, and a compound carries its elements' errors in proportion.", "In our tests the cohesive energies of Th to Cm missed by up to 1 eV per atom.", "The density takes Pu's mass number as 244.", "The states at the Fermi level are averaged over about 0.1 eV.", "A label such as Na1 counts that element's sites, in the structure's order.", "The formation energy is relative to bcc Na, distorted δ-Pu (not its usual form, antiferromagnetic in r²SCAN, unlike the real metal), bcc Ta and N₂ molecules.", "Our list of phases has no other structure of this formula, so none was compared.", "A partly filled 5f shell has several states in r²SCAN, and a calculation can end in one that is up to 0.1 eV per atom above the lowest, with another gap and another ranking of the magnetic orders. In our tests, r²SCAN's volumes for metals with moments on plutonium ran from 6% too small to 10% too large.", "The moments on plutonium are the spins alone, without the orbital moment, which opposes the spin and is usually as large or larger. The real moments on plutonium, and their order, may be quite different, and in many such metals they vanish.", "Plutonium has no stable isotope, so this crystal is radioactive.", "DFT can miss strong correlation in the 5f bands of plutonium, so the real states at the Fermi level may be quite different.", "r²SCAN can give a metal moments that are too large, or that the real one lacks, and can choose the wrong order."], "caution": "Some of these results are doubtful; see the notes after them.", "values": {"formation_energy_eV_per_atom": -0.998, "energy_above_hull_meV_per_atom": 10, "cohesive_energy_eV_per_atom": 4.86, "band_gap_eV": 0.0, "states_at_fermi_level_per_eV_per_atom": 0.13, "unenhanced_sommerfeld_coefficient_mJ_per_K2_per_mol_of_atoms": 0.31, "density_g_per_cm3": 8.34, "volume_Å3_per_atom": 13.64, "magnetic_order": "ferromagnetic", "kind_of_order_is_decided_in_this_method": false, "net_moment_μB_per_formula_unit": 6.0, "formation_energy_with_spin_orbit_eV_per_atom": -1.043, "band_gap_with_spin_orbit_eV": 0.0, "states_at_fermi_level_with_spin_orbit_per_eV_per_atom": 0.14, "dimensions_of_bonding": 3, "is_polar": false, "nearest_neighbours_Å": {"Ta–N": 2.1, "Pu–N": 2.17, "Na–N": 2.54}, "neighbours": {"Na1": "6 N (4 at 2.57 and 2 at 2.61 Å) [NaN₆ octahedron, angles 76 to 104°]", "Na2": "6 N (2 at 2.54, 2 at 2.56 and 2 at 2.75 Å) [NaN₆ octahedron, angles 77 to 102°]", "Pu": "6 N (2 at 2.17, 2 at 2.26 and 2 at 2.31 Å), 3 Ta (2 at 3.31 and 1 at 3.40 Å), 3 Pu at 3.34 Å and 6 Na (2 at 3.40, 2 at 3.44 and 2 at 3.46 Å) [PuN₆ octahedron, angles 77 to 100°]", "Ta": "6 N (2 at 2.10 and 4 at 2.14 Å), 6 Pu (4 at 3.31 and 2 at 3.40 Å) and 6 Na (4 at 3.38 and 2 at 3.44 Å) [TaN₆ octahedron, angles 83 to 97°]", "N1": "1 Ta at 2.10 Å, 2 Pu at 2.26 Å and 3 Na (2 at 2.54 and 1 at 2.61 Å)", "N2": "1 Ta at 2.14 Å, 2 Pu at 2.17 and 2.31 Å and 3 Na (1 at 2.56, 1 at 2.57 and 1 at 2.75 Å)"}, "shortest_distances_of_other_pairs_Å": {"Na–Na": 3.25}, "lowest_mixture_of_other_formulas": [{"formula": "NaPuN2", "space_group": "R-3m", "share_of_atoms": 0.667, "formation_energy_eV_per_atom": -0.955, "structure_is_from": "Alexandria"}, {"formula": "NaTaN2", "space_group": "R-3m", "share_of_atoms": 0.333, "formation_energy_eV_per_atom": -1.116, "structure_is_from": "the Materials Project"}], "energy_above_that_mixture_meV_per_atom": 10}, "structure": {"cell": {"a": 5.711, "b": 10.148, "c": 5.924, "beta": 107.5}, "sites": [["Na", "2a", 0, 0, 0], ["Na", "4g", 0, 0.34, 0], ["Pu", "4h", 0, 0.1646, 0.5], ["Ta", "2d", 0, 0.5, 0.5], ["N", "4i", 0.2464, 0, 0.694], ["N", "8j", 0.2281, 0.3434, 0.6881]], "relaxed_in": "r²SCAN", "before_relaxation": {"source": "a calculated one from the Alexandria database", "space_group": "C2/m", "cell": {"a": 5.798, "b": 10.045, "c": 5.999, "beta": 108.75}, "sites": [["Na", "2a", 0, 0, 0], ["Na", "4g", 0, 0.3375, 0], ["Pu", "4h", 0, 0.1668, 0.5], ["Ta", "2d", 0, 0.5, 0.5], ["N", "4i", 0.2409, 0, 0.6869], ["N", "8j", 0.2228, 0.3395, 0.6876]]}}, "notes_on_the_results": {"notes": ["Through its 6 N, each Na shares edges with 6 Na, 4 Pu and 2 Ta, and corners with 4 Pu and 2 Ta. Through its 6 N, Pu shares edges with 6 Na, 3 Pu and 3 Ta, and corners with 6 Na. Through its 6 N, Ta shares edges with 6 Na and 6 Pu, and corners with 6 Na.", "The magnetic order is undecided, since the lowest states are too close to rank with confidence."]}, "run_times": {"relaxation_and_ground_state": ["The learned potential PET-OMat, first guess at the structure, which DFT may not use (12 atoms): 10 s on 4 vCPUs (AMD EPYC).", "r²SCAN single point, 2 runs (12 atoms): 90 s (4×4×4 k-mesh, spin-polarised) and 91 s (288 k-points, light settings) on 4 vCPUs (Intel Xeon).", "r²SCAN single point, 30 runs (spin-polarised): from 33 s (12 atoms, 336 k-points, light settings) to 5.0 min (24 atoms, 144 k-points, light settings) on 16 vCPUs, summing to 55 min.", "r²SCAN single point (48 atoms, 84 k-points, spin-polarised, light settings): 12 min on 32 vCPUs (Intel Xeon).", "r²SCAN relaxation, 3 runs (spin-polarised): from 5.7 min (24 atoms, 60 k-points, 9 steps) to 9.5 min (24 atoms, 324 k-points, 7 steps) on 16 vCPUs (Intel Xeon), summing to 21 min.", "r²SCAN single point with band energies, 3 runs (12 atoms, 648 k-points, spin-polarised): from 72 s (bands at 32 k-points) to 97 s (bands at 428 k-points) on 16 vCPUs (Intel Xeon), summing to 4.0 min.", "r²SCAN single point with density of states (12 atoms, 5×5×5 k-mesh, 10×10×10 k-mesh for the density of states, spin-polarised): 22 s on 16 vCPUs (Intel Xeon).", "r²SCAN+SOC single point with density of states (12 atoms, 5×5×5 k-mesh, 10×10×10 k-mesh for the density of states): 6.6 min on 16 vCPUs (Intel Xeon).", "Together these used 30 vCPU-hours."]}}